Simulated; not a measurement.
{"formula": "AgBSe2", "space_group": "I-42d", "property": "point defect", "of": {"defect": "Sr on Ag's site"}, "method": {"name": "r²SCAN supercell at one k-point, searched from several starting structures in PBEsol, corrected for its size, and set against HSE06's band edges", "program": "VASP 6.6.1, with our DFT code for the band edges and the permittivity, and pydefect 0.10.1 for the correction"}, "notes": ["Charges from +1 to −1 were calculated, in a supercell of 48 atoms whose images lie 10.2 Å apart. There, at one mean-value k-point, away from Γ, VASP relaxed eleven defect structures with PBEsol, and then, with r²SCAN, the best at each charge that the defect held. A relaxation stops, often at its first step in the second functional, once it is predicted to gain under 4 meV more in the first or 8 meV in the second, and that gain is counted. One that runs out of steps may have up to 50 meV left. The size correction (after Kumagai and Oba) uses a static permittivity of 9.3 to 10.8 by axis.", "Only the nearest neighbours are listed, so longer bonds may be left out.", "The remaining notes are on the crystal's structure and ground state.", "r²SCAN puts Cu's and Ag's filled d levels too high, so such a compound's gap is typically 0.6 to 1.1 eV too narrow, and can close."], "caution": "Some of these results are doubtful; see the notes after them.", "values": {"stable_charges": null, "transition_levels": null, "formation_energy_with_fermi_level_at_valence_band_top_eV": null, "formation_energy_with_fermi_level_in_mid_gap_eV": null}, "structure": {"cell": {"a": 5.79, "c": 9.119}, "sites": [["Ag", "4a", 0, 0, 0], ["B", "4b", 0, 0, 0.5], ["Se", "8d", 0.3302, 0.25, 0.125]], "relaxed_in": "r²SCAN", "starting_structure": "a calculated one from the Alexandria database"}, "ground_state": {"method": "r²SCAN", "program": "our DFT code", "energy_above_hull_meV_per_atom": 54, "magnetic_order": "none"}, "notes_on_the_results": {"notes": ["The band edges are HSE06's, by our DFT code, 2.6 eV apart. Aligned by the mean electrostatic potential, HSE06's valence-band top lies 0.35 eV below r²SCAN's, and its conduction-band bottom 0.13 eV above r²SCAN's, whose gap is 2.13 eV with the supercell's settings. Unless it is said below, a deep level stays put while those edges move, so its depth changes by that edge's shift.", "The defect's levels aren't settled, since at a charge of −1 the whole cell rearranged. Started from the same rearrangement, the perfect supercell gains nothing that matters in PBEsol, so the rearrangement is the defect's own, and reaches too far for this cell.", "The study goes on without counting those runs of the defect, so none of the numbers below is settled. As the Fermi level rises through the gap, the defect's charge goes from +1 to 0. (+1/0) lies 2.32 eV above the valence-band top and 0.30 eV below the conduction-band bottom: its electron traps itself on and around one B (one with 4 Se neighbours), though it is at the point of spreading. That comes from the closed shell's own orbital, counted from the band edge, which avoids the self-interaction that spreads such a carrier. This level moves with that edge, so HSE06's shift is no part of its depth. In our tests an electron that spreads this far over its neighbours came out up to 1 eV deeper than in HSE06, where that charge often wasn't stable.", "At a charge of +1, it has 5 Se at 2.88 to 3.38 Å, where Ag had 4 Se at 2.66 Å, and lies 0.3 Å off the site. At a charge of 0 the defect has the trapped electron. 30% of its orbital is on one B, with 20% in all on two Se and 10% on another B nearby. The first B's 4 bonds to Se, of 2.06 to 2.11 Å, change by between −0.07 and +0.36 Å. The B moves 0.27 Å relative to those neighbours.", "Formation energy, not settled: 2.12 eV with the Fermi level in mid-gap (0.81 eV at the valence-band top and 3.13 eV at the conduction-band bottom), under the conditions of growth that favour the defect most, with chemical potentials, counted from the elements at 0 K, of −4.65 eV for Sr and −0.15 eV for Ag, in equilibrium with solid BSe from our own calculations, solid BSe₂ from the Materials Project, solid Ag₈BSe₆ (structure by analogy) and solid SrSe from the Materials Project. These energies put the crystal 54 meV per atom above its competing phases of other formulas, so it is taken as level with them, which narrows the chemical potentials' range or fixes them.", "At a charge of 0 the defect can capture a hole from the valence-band top, which frees 2.32 eV. Its luminescence isn't settled, since its levels aren't, so these numbers are only for information. The atoms then move, by 8.3 amu^½ Å in mass-weighted distance, and give 0.60 eV to phonons, so the emission peaks at 1.72 eV. Of that relaxation, 0.03 eV is the correction for the cell's size, mostly for the ions' polarisation beyond it. The motion and its forces are only those within the cell. By the forces that set off that motion, the phonons' mean energy is 24 meV, and so the Huang–Rhys factor is 25. That makes the band 0.29 eV wide at half its height in the cold, and 0.43 eV at 300 K. The two states' parabolas cross 1.2 eV up, which is the classical barrier to capture without light. Any error in HSE06's gap passes into these energies.", "At a charge of −1 at least one starting structure didn't settle, or rearranged the whole cell, and is left out.", "These further numbers aren't settled. Another state at a charge of −1 isn't counted, since the whole cell rearranged. If it is counted, then by r²SCAN's own states, at +1, 0 and −1, without the trapped one, (+1/−1) lies 0.94 eV below the conduction-band bottom."], "on_the_method": {"known_error": "Twenty donors' levels were 0.15 eV from measured ones on average, but the seven deeper than 0.1 eV were 0.4 off and the worst 1.4; formation energies were 0.5 eV off for Schottky and Frenkel pairs, nearly all in halides, and a like calculation of neutral oxygen vacancies was 0.8 eV off."}}, "run_times": {"this_property": ["Our DFT code, r²SCAN single point (8 atoms, 75 k-points): 8 s on 4 vCPUs (Intel Xeon Platinum 8488C).", "Our DFT code, HSE06 single point with band energies (8 atoms, 75 k-points, bands at 5 k-points): 72 s on 16 vCPUs (Intel Xeon).", "Our DFT code, r²SCAN single point with band energies (8 atoms, 5×5×5 k-mesh, bands at 4 k-points): 7 s on 4 vCPUs (Intel Xeon).", "Our DFT code, r²SCAN DFPT Γ-point phonons, permittivity and Born charges with their ground state (8 atoms, 5×5×5 k-mesh, further k-points of its own for the field's response): 32 s on 16 vCPUs (AMD EPYC).", "pydefect, finite-size charge corrections, 16 runs: 2 to 3 s each on 4 vCPUs (AMD EPYC), summing to 40 s.", "Its runs, timed or not, include those on the perfect crystal, and any on an element, but not those behind its hull of competing phases."]}}